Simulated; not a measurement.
{"formula": "Ca4PdIn3", "space_group": "P4/mmm", "property": "electric field gradients and quadrupole couplings", "method": {"name": "r²SCAN", "program": "dft", "known_error": "In our tests on 74 crystals, 83 quadrupole couplings of various elements lay typically 10% from the measured ones, and within 25% four times in five, though small ones can be far off."}, "notes": ["Spin–orbit coupling is left out, which can move the gradients at and beside In. In our tests it moved some heavy elements' by next to nothing, and Bi's in Bi₂Se₃ by over half."], "caution": "Some of these results are doubtful; see the notes after them.", "values": {"sites": null}, "structure": {"cell": {"a": 3.662, "c": 15.78}, "sites": [["Ca", "2g", 0, 0, 0.1071], ["Ca", "2g", 0, 0, 0.37], ["Pd", "1c", 0.5, 0.5, 0], ["In", "1d", 0.5, 0.5, 0.5], ["In", "2h", 0.5, 0.5, 0.2388]], "relaxed_in": "r²SCAN", "starting_structure": "a calculated one from the Alexandria database"}, "ground_state": {"method": "r²SCAN", "program": "dft", "energy_above_hull_meV_per_atom": 46, "magnetic_order": "none"}, "notes_on_the_results": {"notes": ["The gradients are for atoms at rest. Vzz is the tensor's principal value of largest size, in 10²¹ V/m², and η its asymmetry. C_Q is the size of eQVzz/h, for ¹¹⁵In, which has spin 9/2 and Q = +772 mb (Stone, IAEA, INDC(NDS)-0833, 2021). A site's number counts its element's sites in the structure's order. None is given as a value, since a gradient at In didn't settle.", "The gradient at In1 didn't settle, since its Vzz of about −2.55 changes by 0.86 on a coarser mesh of k-points.", "At In2, Vzz = −3.01 along c and η = 0, so ¹¹⁵In has C_Q = 56.2 MHz and its highest NQR line at 9.37 MHz. A coarser mesh of k-points changes it by 8%.", "By Löwdin's projections, In2's p orbital along the axis of Vzz holds 0.88 electrons, and the two across it 0.75 each on average. These counts move charge from anions to cations, so they compare only between sites with like neighbours, and to about 0.03 electron. In our tests an imbalance of under 0.2 electron followed the gradient poorly.", "Vzz at other sites: Ca1 +0.33, Ca2 −0.06, Pd −3.48. Vzz at Ca2 is unsure, since it changes much with the k-points.", "At another element's site that isn't called unsure, a coarser mesh of k-points may change the gradient by up to a quarter, or by 0.04 × 10²¹ V/m² where it is small."]}, "run_times": {"this_property": ["r²SCAN single point with electric field gradients (8 atoms, 1,936 k-points): 12 s on 16 vCPUs (AMD EPYC).", "r²SCAN single point with electric field gradients (8 atoms, 864 k-points): 15 s on 4 vCPUs (AMD EPYC).", "r²SCAN single point (8 atoms, 392 k-points): 13 s on 4 vCPUs (AMD EPYC).", "Together these used 5.1 vCPU-minutes."]}}